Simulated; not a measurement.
{"subject": "Diffusion of one N adatom on monolayer 1T-HfSe₂", "series": ["Adatoms on monolayer 1T-HfSe₂, in which the adatom changes", "N adatoms on free-standing monolayers, in which the monolayer changes"], "substrate": "The cell has Hf₁₆Se₃₂ and one adatom, in 15.02 × 15.02 Å at 60°, and is 18.6 Å high. The sheet is free-standing, with no atom held, and its unstrained r²SCAN+rVV10 lattice constant is 3.755 Å. The clean slab was relaxed in each semilocal method, also from one random shake, which found nothing lower by over 0.02 eV.", "method": {"r²SCAN+rVV10": "Plane-wave PAW in our DFT code, with a cutoff of 510 eV (the middle of a smooth one), 2 × 2 k-points centred on Γ, Gaussian smearing of 0.01 eV extrapolated to zero, and a dipole correction. Spin is collinear, with a free moment. Each site and saddle is converged to 0.03 eV/Å on DFT's own forces, and each saddle's DFT curvature along its path is negative or nearly zero, unless a doubt says otherwise. Forces had an SCF tolerance of 1e-6 eV an atom, which is looser than the default. Each energy had the default, and the program's search for lower electronic states.", "rev-vdW-DF2": "Converged in the same way at its own lattice constant (-0.1%), with a cutoff of 510 eV. Its points began at r²SCAN+rVV10's, and it had no search of its own for other sites or paths.", "PBEsol": "Converged in the same way at its own lattice constant (-1.2%), with a cutoff of 510 eV. Its points began at r²SCAN+rVV10's, and it had no search of its own for other sites or paths.", "HSE06+D3(BJ)": "Single points on r²SCAN+rVV10's structures, at 510 eV, with the search for lower electronic states. D3 has its published weights, under which its coefficients can jump along a path, so the barriers are HSE06's without it. Only each route's highest saddle was repeated.", "search": "The learned potential PET-MAD-S v1.6.0 and then PET-OMat-S v1.0.0, corrected to this case's 57 r²SCAN+rVV10 points, proposed the structures. From 8 unlike places it found 4 sites and traced 6 paths between sites. Exchange with the surface's atoms isn't covered. Every energy here is DFT's, but which sites a saddle joins, and the stability of each point in other directions, rest on that corrected potential.", "left_out": "The energies have no zero-point or thermal part, and no spin–orbit coupling. The cell is neutral, and the surface has no defects but those named."}, "known_errors": ["Against 87 measured barriers on flat faces, mostly of metals, r²SCAN+rVV10's median error is 26% (0.08 eV), more often too high than too low, which misses our mark of 20%. Between cases that share an adatom or a substrate and differ by over 0.1 eV, it has the right order in 169 of 186 pairs, with a mean error of 47% of the mean difference. The measurements have errors too, and those of different laboratories sometimes differ severalfold. Only 9 of them aren't on metals (Ge(001), Si(001), TiO2(110), graphene), and there the median error is 31% (0.09 eV), or 26% in PBEsol.", "Against 26 measured adsorption energies of metal atoms, nearly all on metals, r²SCAN+rVV10's median error is 26% (0.53 eV; always guessing the measured median gives 15%), and it binds too strongly in 21. That misses our mark of 10%.", "A harder search from other starts, begun on another potential, was made for 10 random cases of this sort. It changed 1 of 8 barriers by over 0.03 eV (+0.03 eV), and 1 more had a value in only one of the searches. Rearranged structures are only met by chance, and it met one over 0.1 eV below the usual search's lowest in none of those cases. In one its lowest site was 0.4 eV (15%) higher.", "In 5 random cases on sheets, a wider cell changed barriers by a mean of 0.01 eV (2% of their mean size) and at most 0.02 eV, and adsorption energies by a mean of 0.03 eV (1% of their mean size) and at most 0.08 eV. In 1 case the larger cell gave no barrier."], "meanings": "An adsorption energy is from the clean slab and the free atom, and is negative where the atom binds. A barrier for hopping is the highest saddle on the lowest route that was found from the adatom's lowest site to a copy of it, less that site's energy. A structure counts as rearranged, and not as a site, if an atom of the slab has left its place, or if the adatom lies over 2 Å below where it would touch the slab from above (by covalent radii).", "doubts": ["Some of these results are doubtful; see the notes after them."], "energies_eV": {"barrier for hopping, in the easiest direction": {"r²SCAN+rVV10": 1.67, "rev-vdW-DF2": 1.697, "PBEsol": 1.772, "HSE06": 1.758}, "adsorption energy": {"r²SCAN+rVV10": -1.619, "rev-vdW-DF2": -2.169, "PBEsol": -2.547, "HSE06+D3(BJ)": -1.587}, "adsorption energy in the rearranged structure": {"r²SCAN+rVV10": -3.679}}, "agreement_between_methods": ["The barrier for hopping spans 0.102 eV among these 4 methods, or 6% of their mean size.", "The adsorption energy spans 0.960 eV among these 4 methods, or 48% of their mean size.", "They agree on the sign of each energy that more than one of them gives."], "second_code": "r²SCAN+rVV10 single points in VASP, on our DFT code's structures in that functional, at 600 eV and with its own PAW datasets, put the barrier for hopping in the easiest direction at 1.666 eV. That is -0.004 eV (-0%) from our DFT code's, and VASP's largest force on a free atom is 0.06 eV/Å.", "routes_in_r²SCAN+rVV10": {"barrier for hopping, in the easiest direction": "Routes of this height span the whole plane. On the corrected potential one of them has 3 moves, of 1.3, 1.7 and 1.7 Å, and advances by (1.9, -3.2) Å."}, "sites_and_saddles_in_r²SCAN+rVV10": {"lowest site": {"place": "0.3 Å from a bond's middle", "nearest_neighbours_A": "1 Se at 1.82, 1 Hf at 2.04", "height_over_the_clean_slab's_outermost_atom_A": 0.69, "most_displaced_atom_of_the_slab": "Se, by 0.45 Å", "adatom's_Bader_charge_e": -0.94, "adatom's_Hirshfeld_moment_muB": 0.53, "cell's_moment_muB": 1.0, "highest_filled_and_lowest_empty_level_at_the_sampled_k_points_from_the_vacuum_eV": {"r²SCAN+rVV10": [-6.0, -5.36], "HSE06+D3(BJ)": [-6.21, -5.14]}, "atoms_around_the_adatom_A": "N 0.00 0.00 0.00; Se 1.53 0.88 -0.45; Hf -0.63 -0.37 -1.90; Se -2.72 0.77 -0.60; Se -0.69 -2.75 -0.60; Hf 1.19 2.95 -2.35; Hf 3.16 -0.45 -2.35; Se -0.65 3.94 -0.70; Se 3.09 -2.54 -0.70; Se -0.67 1.69 -3.68; Se 1.13 -1.43 -3.68"}, "saddle of the hop": {"energy_over_the_lowest_site_eV": 1.67, "place": "0.3 Å from a bond's middle", "nearest_neighbours_A": "1 Se at 1.79", "height_over_the_clean_slab's_outermost_atom_A": 1.5, "most_displaced_atom_of_the_slab": "Hf, by 0.18 Å", "adatom's_Bader_charge_e": -0.47, "adatom's_Hirshfeld_moment_muB": 1.4, "cell's_moment_muB": 1.5, "adatom's_rough_share_of_the_motion_along_the_path": 0.62, "atoms_around_the_adatom_A": "N 0.00 0.00 0.00; Se 0.74 0.43 -1.57; Hf -1.28 -0.74 -3.08; Se -1.20 -2.86 -1.50; Se -3.08 0.39 -1.50; Se 2.55 -2.87 -1.50; Se -1.21 3.64 -1.49; Hf 0.63 2.72 -3.13; Hf 2.67 -0.81 -3.13"}, "other site 1": {"energy_over_the_lowest_site_eV": 1.613, "place": "the site above Se", "nearest_neighbours_A": "1 Se at 1.78", "height_over_the_clean_slab's_outermost_atom_A": 1.67, "most_displaced_atom_of_the_slab": "Hf, by 0.20 Å", "adatom's_Bader_charge_e": -0.42, "adatom's_Hirshfeld_moment_muB": 1.52, "cell's_moment_muB": 1.5, "atoms_around_the_adatom_A": "N 0.00 0.00 0.00; Se 0.01 0.00 -1.78; Hf -2.02 -1.17 -3.33; Hf 0.01 2.34 -3.32; Hf 2.04 -1.17 -3.32; Se -3.73 -0.01 -1.68; Se -1.85 3.25 -1.68; Se -1.87 -3.23 -1.68; Se 1.87 3.25 -1.68; Se 1.89 -3.24 -1.68; Se 3.75 -0.01 -1.68"}, "rearranged structure": {"energy_over_the_lowest_site_eV": -2.06, "place": "beneath the surface", "nearest_neighbours_A": "1 Se at 1.88, 1 Hf at 2.05, 2 Hf at 2.18", "height_over_the_clean_slab's_outermost_atom_A": -0.83, "most_displaced_atom_of_the_slab": "Se, by 0.99 Å, with its neighbours 1 N at 1.88, 2 Hf at 2.71 Å", "adatom's_Bader_charge_e": -1.5, "adatom's_Hirshfeld_moment_muB": 0.0, "atoms_around_the_adatom_A": "N 0.00 0.00 0.00; Se 0.00 -0.92 1.64; Hf 0.00 1.78 -1.02; Hf -1.69 -1.29 -0.44; Hf 1.69 -1.29 -0.44; Se -1.97 0.68 -2.38; Se 1.97 0.68 -2.38; Se 0.00 -2.50 -2.12; Se 1.80 2.91 0.69; Se -1.80 2.91 0.69; Se -3.76 -0.26 0.89; Se 3.76 -0.26 0.88"}}, "clean_surface": {"band_edges_on_a_Γ_centred_3x3_mesh_from_the_vacuum_eV": {"r²SCAN+rVV10": [-5.9, -4.94], "HSE06+D3(BJ)": [-6.1, -4.78]}, "the_same_at_the_k_points_of_the_adatom's_runs,_which_can_miss_the_edges": {"r²SCAN+rVV10": [-5.9, -4.95], "HSE06+D3(BJ)": [-6.1, -4.78]}}, "free_atom": {"moment_muB": {"r²SCAN+rVV10": 3.0, "rev-vdW-DF2": 3.0, "PBEsol": 3.0, "HSE06+D3(BJ)": 3.0}}, "notes_on_the_results": {"doubts": ["In r²SCAN+rVV10 and HSE06 a saddle lies above the free atom, so the atom may leave the surface before it makes that hop.", "The search met a structure in which the atom has gone beneath the surface, or displaced or reacted with its atoms, and which is 2.06 eV lower in r²SCAN+rVV10. So any barriers are those of a metastable adatom, and the barrier to that structure, which wasn't calculated, may be lower.", "In r²SCAN+rVV10 a path between sites that is lower than the hop leads down into a rearranged structure, on the corrected potential. It wasn't counted as a hop, so the atom may well sink or react before it hops, and no rates are given.", "In r²SCAN+rVV10 the saddle of the hop, other site 1 and rearranged structure have partly filled or nearly touching levels, so the energy and moment there may depend on the cell and the k-mesh, and no polaron was sought.", "In HSE06+D3(BJ) the saddle of the hop has partly filled or nearly touching levels, so the energy and moment there may depend on the cell and the k-mesh, and no polaron was sought."]}, "run_times": ["r²SCAN+rVV10 scan of a sheet's lattice constant in our DFT code (3 atoms): 20 s on 8 vCPUs (AMD EPYC).", "r²SCAN+rVV10 relaxation of a clean slab in our DFT code (48 atoms): 264 s on 16 vCPUs (AMD EPYC).", "search for sites and paths on the learned potential PET-MAD-S v1.6.0 (49 atoms): 57 s on 8 vCPUs (AMD EPYC).", "r²SCAN+rVV10 single points that steer the search in our DFT code, 16 runs (49 atoms): 88 to 238 s each on 16 vCPUs (AMD EPYC).", "search for sites and paths on the learned potential PET-OMat-S v1.0.0, corrected to the DFT points so far, 11 runs (49 atoms): 44 to 366 s each on 8 vCPUs (AMD EPYC, Intel Xeon).", "r²SCAN+rVV10 points that settle a minimum, and its search for lower states, in our DFT code, 4 runs (49 atoms): 326 to 444 s each on 16 vCPUs (AMD EPYC).", "r²SCAN+rVV10 points that settle a saddle, and its search for lower states, in our DFT code, 4 runs (49 atoms): 438 to 569 s each on 16 vCPUs (AMD EPYC).", "r²SCAN+rVV10 single point of a clean slab, with the search for lower states, in our DFT code (48 atoms): 345 s on 16 vCPUs (AMD EPYC).", "r²SCAN+rVV10 states of a free atom in our DFT code (1 atoms): 41 s on 8 vCPUs (AMD EPYC).", "r²SCAN+rVV10 single point of a clean slab, for its band edges, in our DFT code (48 atoms): 9 s on one H200.", "r²SCAN+rVV10 single points for the adatom's vibrations in our DFT code, 2 runs (49 atoms): 295 to 340 s each on 16 vCPUs (AMD EPYC).", "rev-vdW-DF2 scan of a sheet's lattice constant in our DFT code (3 atoms): 25 s on 8 vCPUs (AMD EPYC).", "rev-vdW-DF2 relaxation of a clean slab in our DFT code, 2 runs (48 atoms): 17 to 152 s each on 16 vCPUs (AMD EPYC).", "rev-vdW-DF2 single point of a clean slab, with the search for lower states, in our DFT code (48 atoms): 140 s on 16 vCPUs (AMD EPYC).", "rev-vdW-DF2 states of a free atom in our DFT code (1 atoms): 34 s on 8 vCPUs (AMD EPYC).", "rev-vdW-DF2 points that settle a minimum, and its search for lower states, in our DFT code (49 atoms): 232 s on 16 vCPUs (AMD EPYC).", "rev-vdW-DF2 points that settle a saddle, and its search for lower states, in our DFT code (49 atoms): 389 s on 16 vCPUs (AMD EPYC).", "PBEsol scan of a sheet's lattice constant in our DFT code (3 atoms): 18 s on 8 vCPUs (AMD EPYC).", "PBEsol relaxation of a clean slab in our DFT code, 2 runs (48 atoms): 10 to 121 s each on 16 vCPUs (AMD EPYC).", "PBEsol single point of a clean slab, with the search for lower states, in our DFT code (48 atoms): 131 s on 16 vCPUs (AMD EPYC).", "PBEsol states of a free atom in our DFT code (1 atoms): 15 s on 8 vCPUs (AMD EPYC).", "PBEsol points that settle a minimum, and its search for lower states, in our DFT code (49 atoms): 234 s on 16 vCPUs (AMD EPYC).", "PBEsol points that settle a saddle, and its search for lower states, in our DFT code (49 atoms): 268 s on 16 vCPUs (AMD EPYC).", "HSE06+D3(BJ) single point of a clean slab, with the search for lower states, in our DFT code (48 atoms): 53 s on one H200.", "HSE06+D3(BJ) states of a free atom in our DFT code (1 atoms): 25 s on 8 vCPUs (AMD EPYC).", "HSE06+D3(BJ) single point of a clean slab, for its band edges, in our DFT code (48 atoms): 15 s on one H200.", "HSE06+D3(BJ) single points, with the search for lower states, in our DFT code (49 atoms): 105 s on one H100."]}